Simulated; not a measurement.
{"property": "binding energies and charge levels of a defect pair", "host": "α-Al₂O₃", "formula": "Al2O3", "space_group": "R-3c", "defect": "La on a site of Al next to Y on a site of Al", "symbol": "La_Al–Y_Al", "method": "The defects' values and the gaps are calculated by DFT, and not measured. The main ones are the hybrid HSE06's, with PBE0's and r²SCAN's beside them where those were obtained. The program is the DFT code, a plane-wave PAW code, at 420 eV, with one mean-value k-point in each supercell. In every functional the cell is held at r²SCAN's lattice, and the host's sites and the distances between them are r²SCAN's. At each charge r²SCAN relaxed many starts in the small cell (sites, bonds made or broken, spins and random moves), and the best of those in the main cell. HSE06 then relaxed the best few at the charges that might be stable, with further starts where a carrier might settle on one atom. PBE0, whose gap is wider, relaxed HSE06's lowest states again. Charged cells have Kumagai and Oba's correction (Phys. Rev. B 89, 195205), by our own code, with the static permittivity. Band edges are the perfect crystal's in the same functional, a hybrid's from a coarse mesh plus r²SCAN's change to a fine one, and they aren't shifted to the measured gap. As a check of the size, r²SCAN's lowest structures were relaxed again in the large cell. There is no spin–orbit coupling, dispersion term or vibrational energy. Each run's spin is collinear and fixed. Open shells with no net spin were tried only on dangling bonds in a covalent crystal, or where some moments had turned over by themselves. Holes on separate anions were mostly tried only with parallel spins, so their net spin is undecided.", "known_error": "Against 60 measured levels of pairs, most of them in Si and none a deep one in an oxide, this method's HSE06 missed by 0.09 eV on average and by at most 0.42, so close levels or spins may be in the wrong order, and 14 of the 60 came out metastable or at or beyond a band's edge. Against 18 measured binding energies HSE06 missed by 0.21 eV on average and by at most 0.74, nearly always binding too strongly. Other functionals' values weren't checked against measurements. Levels in wide-gap oxides and nitrides are probably less sure, since they move with the share of exact exchange. The large cell moved about 95% of r²SCAN's levels and bindings by 0.09 eV or less, though it tends to move a layered host's further. Searching 61 defects again, with three times the random moves, found a lower state in HSE06 for 5 of them, by 0.2 to 0.5 eV, and at 7 of 183 stable charges.", "definitions": "The two parts are nearest neighbours of their kinds of site, and an interstitial lies beside its partner or on an atom beside it. A binding energy is the separate parts' energy less the pair's, so it's positive where they attract. At a fixed charge the parts share it in the cheapest way that their counted states allow, which may leave a hole (h⁺) or an electron (e⁻) to the crystal. At a given Fermi level each has its own stable charge, and electrons come and go at that level. A neutral defect is the lowest of its neutral state and its charged ones with their carriers given to the crystal, at the band's edge or self-trapped. Each charge has the lowest sites, shape and spin that were found for it, so a level may join states on unlike sites. Levels are thermodynamic. Stable charges, structures and unlabelled values are HSE06's. A level at or just beyond an edge is of a localised state, and may lie inside the real gap, above all where HSE06's is too narrow. Another functional's values are for the same charges, from its own valence band, and may lie outside its own gap. They're left out where no such state was obtained in it, or its lowest isn't counted. A state isn't counted if a carrier has over 30% of its weight spread on the far half of the atoms, so shallow, hydrogen-like levels are missing, and such a donor or acceptor shows as charged across the gap. Nor is one in which the host breaks down at an extreme charge, by joining its anions with more holes than the parts bring or by further atoms leaving their sites, though most that have a milder charge's shape do count, as do most pairs with v_O at +2. Such states weren't searched in full. A state's energy is its cell's less the perfect cell's, with its electrons exchanged at the valence band's top and no reservoir for its atoms. Its nearest atoms are in Å from its middle. An atom's moment is the spin in its share of the cell, which can be a neighbour's dangling bond's. A small v is a vacancy.", "notes_with_values_in_HSE06_unless_they_name_another_method": ["Some of these results are doubtful; see the notes after them."], "band_gap_eV": {"HSE06": 8.11, "PBE0": 8.86, "r2SCAN": 7.14}, "binding_energies": {"at_fixed_charge": [{"reaction": "La_Al(+1) + Y_Al(+1) → La_Al–Y_Al(+2)", "binding_eV": {"HSE06": 0.37, "PBE0": 0.37, "r2SCAN": 0.28, "r2SCAN_in_the_large_cell": 0.36}}, {"reaction": "La_Al(+1) + Y_Al(0) → La_Al–Y_Al(+1)", "binding_eV": {"HSE06": 0.33, "PBE0": 0.33, "r2SCAN": 0.34, "r2SCAN_in_the_large_cell": 0.4}}, {"reaction": "La_Al(0) + Y_Al(0) → La_Al–Y_Al(0)", "binding_eV": {"HSE06": 0.16, "PBE0": 0.16, "r2SCAN": 0.19, "r2SCAN_in_the_large_cell": 0.23}}, {"reaction": "La_Al(0) + Y_Al(0) + e⁻ → La_Al–Y_Al(-1)", "binding_eV": {"HSE06": 0.34}}, {"reaction": "La_Al(0) + Y_Al(0) + 2 e⁻ → La_Al–Y_Al(-2)", "binding_eV": {"HSE06": 0.43}}], "by_fermi_level_in_HSE06": [{"fermi_level": "the valence band's top", "reaction": "La_Al(+2) + Y_Al(+1) + e⁻ → La_Al–Y_Al(+2)", "binding_eV": {"HSE06": 0.01}}, {"fermi_level": "mid-gap", "reaction": "La_Al(0) + Y_Al(0) → La_Al–Y_Al(0)", "binding_eV": {"HSE06": 0.16}}, {"fermi_level": "the conduction band's bottom", "reaction": "La_Al(0) + Y_Al(0) + 2 e⁻ → La_Al–Y_Al(-2)", "binding_eV": {"HSE06": 0.43}}], "between_neutral_defects_in_HSE06": {"binding_eV": {"HSE06": 0.16}, "with_their_carriers_in_the_crystal": []}, "further_apart_in_r2SCAN": {"charge": 0, "about": "Some pairings beyond nearest neighbours, on the nearest pair's kinds of site, each relaxed once at its spin, with no search. A negative energy means that it's bound more strongly.", "pairings": [{"sites_apart_Å": 3.85, "energy_above_the_nearest_pair_eV": {"r2SCAN": 0.73}}]}}, "stable_charges_in_HSE06": [2, 1, 0, -1, -2], "charge_transition_levels": [{"transition": "(+2/+1)", "above_valence_band_eV": {"HSE06": 0.45, "PBE0": 0.83, "r2SCAN": -0.13, "r2SCAN_in_the_large_cell": -0.11}, "below_conduction_band_in_HSE06_eV": 7.65}, {"transition": "(+1/0)", "above_valence_band_eV": {"HSE06": 0.94, "PBE0": 1.32, "r2SCAN": 0.45, "r2SCAN_in_the_large_cell": 0.46}, "below_conduction_band_in_HSE06_eV": 7.16}, {"transition": "(0/-1)", "above_valence_band_eV": {"HSE06": 7.93, "PBE0": 8.33, "r2SCAN": 7.08, "r2SCAN_in_the_large_cell": 7.07}, "below_conduction_band_in_HSE06_eV": 0.18}, {"transition": "(-1/-2)", "above_valence_band_eV": {"HSE06": 8.02, "PBE0": 8.4, "r2SCAN": 7.34, "r2SCAN_in_the_large_cell": 7.3}, "below_conduction_band_in_HSE06_eV": 0.09}], "parts_alone": {"La_Al": {"stable_charges_in_HSE06": [2, 1, 0], "charge_transition_levels": [{"transition": "(+2/+1)", "above_valence_band_eV": {"HSE06": 0.36, "PBE0": 0.74, "r2SCAN": -0.15, "r2SCAN_in_the_large_cell": -0.14}, "below_conduction_band_in_HSE06_eV": 7.74}, {"transition": "(+1/0)", "above_valence_band_eV": {"HSE06": 0.78, "PBE0": 1.16, "r2SCAN": 0.3, "r2SCAN_in_the_large_cell": 0.28}, "below_conduction_band_in_HSE06_eV": 7.33}]}, "Y_Al": {"stable_charges_in_HSE06": [1, 0], "charge_transition_levels": [{"transition": "(+1/0)", "above_valence_band_eV": {"HSE06": 0.41, "PBE0": 0.79, "r2SCAN": -0.07, "r2SCAN_in_the_large_cell": -0.07}, "below_conduction_band_in_HSE06_eV": 7.7}], "levels_at_or_just_beyond_an_edge_in_HSE06": [{"transition": "(0/-1)", "above_valence_band_eV": {"HSE06": 8.36, "PBE0": 8.76, "r2SCAN": 7.53, "r2SCAN_in_the_large_cell": 7.52}, "below_conduction_band_in_HSE06_eV": -0.26, "below_conduction_band_in_PBE0_eV": 0.1}]}}, "states": [{"method": "HSE06", "charge": 2, "stable_for_fermi_levels_eV": [0.0, 0.45], "net_spin_μB": 2, "structure": "One La lies 0.54 Å from a 6-fold site of Al, with 10 O at 2.14 to 2.97 Å. One Y lies 0.57 Å from a 6-fold site of Al, with 9 O at 2.03 to 2.83 Å. Those two atoms are 3.49 Å apart. Its largest moments, in μB, are 0.58 on O, 0.51 on O, 0.40 on O and 0.32 on O.", "energy_eV": {"HSE06": -9027.097}, "of_which_Kumagai_Oba_correction_eV": 1.308, "nearest_atoms": ["La 0.02 -1.35 -1.10", "Y -0.02 1.35 1.10", "O 0.89 3.14 1.39", "O -2.06 1.24 1.44", "O 1.04 -0.42 1.25", "O -1.14 -3.13 -0.77", "O -1.03 0.57 -0.76", "O 2.21 -1.67 -0.75", "O 0.69 -0.06 -3.03", "O 1.47 1.23 -0.82", "O 0.78 -2.71 -3.01", "O -1.55 -1.44 -3.00", "O -0.78 2.68 -0.90", "O 3.95 -2.84 -0.94"], "next_state_found": {"method": "HSE06", "higher_by_eV": {"HSE06": 0.11}, "net_spin_μB": 2, "structure": "One Y lies 0.56 Å from a 6-fold site of Al, with 10 O at 2.02 to 3.06 Å. One La lies 0.54 Å from a 6-fold site of Al, with 10 O at 2.14 to 3.05 Å. Those two atoms are 3.52 Å apart. Its largest moments, in μB, are 0.53 on O, 0.50 on O, 0.39 on O and 0.37 on O."}}, {"method": "HSE06", "charge": 1, "stable_for_fermi_levels_eV": [0.45, 0.94], "net_spin_μB": 1, "structure": "One Y lies 0.56 Å from a 6-fold site of Al, with 10 O at 2.02 to 3.06 Å. One La lies 0.55 Å from a 6-fold site of Al, with 10 O at 2.15 to 3.01 Å. Those two atoms are 3.47 Å apart. Its largest moments, in μB, are 0.47 on O and 0.41 on O.", "energy_eV": {"HSE06": -9026.645}, "of_which_Kumagai_Oba_correction_eV": 0.517, "nearest_atoms": ["Y 1.16 -0.69 1.09", "La -1.16 0.69 -1.09", "O 2.23 -2.38 1.39", "O -0.89 -0.73 1.29", "O 2.06 1.14 1.44", "O -2.42 -1.02 -0.79", "O -2.20 2.55 -0.78", "O 1.02 0.59 -0.76", "O 0.33 -1.91 -0.83", "O -0.42 -0.59 -3.04", "O -0.51 2.06 -3.02", "O -2.76 0.66 -3.00", "O 2.70 -0.70 -0.90"], "next_state_found": {"method": "HSE06", "higher_by_eV": {"HSE06": 0.1}, "net_spin_μB": 1, "structure": "One Y lies 0.36 Å from a 6-fold site of Al, with 9 O at 2.04 to 3.04 Å. One La lies 0.54 Å from a 6-fold site of Al, with 10 O at 2.14 to 3.00 Å. Those two atoms are 3.43 Å apart. Its largest moments, in μB, are 0.52 on O and 0.36 on O."}}, {"method": "HSE06", "charge": 0, "stable_for_fermi_levels_eV": [0.94, 7.93], "net_spin_μB": 0, "structure": "One Y lies 0.35 Å from a 6-fold site of Al, with 9 O at 2.04 to 3.05 Å. One La lies 0.55 Å from a 6-fold site of Al, with 9 O at 2.14 to 2.92 Å. Those two atoms are 3.42 Å apart.", "energy_eV": {"HSE06": -9025.7}, "of_which_Kumagai_Oba_correction_eV": 0, "nearest_atoms": ["Y 1.22 -0.69 0.98", "La -1.22 0.69 -0.98", "O 2.23 -2.38 1.51", "O 2.05 1.12 1.56", "O -0.83 -0.76 1.42", "O 0.90 0.68 -0.72", "O -2.21 2.57 -0.66", "O -2.42 -1.08 -0.67", "O 0.31 -1.95 -0.74", "O 2.75 -0.81 -0.77", "O -0.42 -0.61 -2.93", "O -0.52 2.05 -2.92", "O -2.78 0.64 -2.91"], "next_state_found": {"method": "HSE06", "higher_by_eV": {"HSE06": 0.2}, "net_spin_μB": 0, "structure": "One La lies 0.60 Å from a 6-fold site of Al, with 9 O at 2.13 to 2.84 Å. One Y lies 0.39 Å from a 6-fold site of Al, with 8 O at 2.04 to 3.05 Å. Those two atoms are 3.17 Å apart."}}, {"method": "HSE06", "charge": -1, "stable_for_fermi_levels_eV": [7.93, 8.02], "net_spin_μB": 1, "structure": "One Y lies 0.35 Å from a 6-fold site of Al, with 7 O at 2.08 to 3.04 Å. One La lies 0.39 Å from a 6-fold site of Al, with 9 O at 2.18 to 3.06 Å. Those two atoms are 3.37 Å apart. Its largest moments, in μB, are 0.30 on Y, 0.23 on La and 0.11 on O.", "energy_eV": {"HSE06": -9017.772}, "of_which_Kumagai_Oba_correction_eV": -0.169, "nearest_atoms": ["Y -1.10 0.63 -1.10", "La 1.10 -0.63 1.10", "O 0.95 0.77 -0.77", "O -2.07 2.41 -0.55", "O -2.36 -0.98 -0.57", "O 2.17 1.20 1.61", "O -0.97 -0.88 1.71", "O 2.29 -2.43 1.57", "O -0.37 -0.63 -2.85", "O -0.46 2.02 -2.85", "O -2.71 0.61 -2.82", "O 0.38 -2.05 -0.73", "O 2.81 -0.83 -0.75"], "next_state_found": {"method": "HSE06", "higher_by_eV": {"HSE06": 0.07}, "net_spin_μB": 1, "structure": "One Y lies on a 6-fold site of Al, with 7 O at 2.09 to 3.05 Å. One La lies 0.55 Å from a 6-fold site of Al, with 9 O at 2.17 to 3.02 Å. Those two atoms are 3.20 Å apart. Its largest moments, in μB, are 0.35 on Y, 0.23 on La and 0.10 on O."}}, {"method": "HSE06", "charge": -2, "stable_for_fermi_levels_eV": [8.02, 8.11], "net_spin_μB": 0, "structure": "One Y lies 0.33 Å from a 6-fold site of Al, with 7 O at 2.08 to 3.03 Å. One La lies 0.44 Å from a 6-fold site of Al, with 9 O at 2.17 to 3.03 Å. Those two atoms are 3.48 Å apart. Of the host's other atoms, these have drawn apart: Al–O from 1.97 to 2.72 Å.", "energy_eV": {"HSE06": -9009.752}, "of_which_Kumagai_Oba_correction_eV": -0.06, "nearest_atoms": ["Y 0.00 1.31 1.15", "La 0.00 -1.31 -1.15", "O 1.08 -0.44 0.80", "O 1.07 3.05 0.58", "O -2.02 1.56 0.57", "O 2.11 -1.20 -1.62", "O -1.01 -3.21 -1.57", "O -1.38 0.32 -1.69", "O -0.74 0.02 2.89", "O 1.52 1.45 2.88", "O -0.83 2.70 2.84", "O -1.58 -1.24 0.71", "O 0.66 -2.82 0.75", "Al 0.10 1.43 -1.76"], "next_state_found": {"method": "HSE06", "higher_by_eV": {"HSE06": 0.19}, "net_spin_μB": 0, "structure": "One Y lies on a 6-fold site of Al, with 6 O at 2.10 to 2.33 Å. One La lies 0.50 Å from a 6-fold site of Al, with 8 O at 2.18 to 3.01 Å. Those two atoms are 3.23 Å apart."}}, {"method": "HSE06", "charge": -3, "stable_for_fermi_levels_eV": null, "net_spin_μB": 1, "structure": "One Y lies 0.36 Å from a 6-fold site of Al, with 6 O at 2.10 to 2.39 Å. One La lies 0.31 Å from a 6-fold site of Al, with 7 O at 2.22 to 3.06 Å and 1 Al at 2.77 Å. Those two atoms are 3.28 Å apart. Of the host's other atoms, these have drawn apart: Al–O from 1.97 to 2.79 Å. Its largest moments, in μB, are 0.29 on La and 0.22 on Y.", "energy_eV": {"HSE06": -9001.125}, "of_which_Kumagai_Oba_correction_eV": 0.408}, {"method": "HSE06", "charge": -4, "stable_for_fermi_levels_eV": null, "net_spin_μB": 0, "structure": "One La lies 0.30 Å from a 6-fold site of Al, with 7 O at 2.19 to 2.91 Å and 2 Al at 2.72 to 2.73 Å. One Y lies 0.31 Å from a 6-fold site of Al, with 6 O at 2.11 to 2.37 Å and 1 Al at 2.72 Å. Those two atoms are 3.30 Å apart. Of the host's other atoms, these have drawn apart: Al–O from 1.97 to 2.76 Å, Al–O from 1.97 to 3.11 Å, Al–O from 1.97 to 2.97 Å and O–Al from 1.97 to 2.91 Å.", "energy_eV": {"HSE06": -8992.584}, "of_which_Kumagai_Oba_correction_eV": 1.205}], "search": {"charges_tried": [-4, -3, -2, -1, 0, 1, 2], "r2SCAN_relaxations_in_the_small_cell": 407, "r2SCAN_relaxations_in_the_main_cell": 50, "HSE06_relaxations": 32}, "host_crystal": {"lattice": "relaxed in r²SCAN", "primitive_cell_Å": ["-4.7587 0.0000 0.0000", "2.3794 -4.1212 0.0000", "-2.3794 1.3737 4.3315"], "atoms_Å": ["Al -4.7587 0.0000 1.9243", "Al 0.0000 -2.7474 2.4072", "Al -2.3794 -1.3737 0.2415", "Al -2.3794 -1.3737 4.0901", "O -3.3008 0.0000 3.2487", "O -1.4579 -2.7474 1.0829", "O -3.1083 -2.8586 3.2487", "O -1.6504 0.1112 1.0829", "O -0.7289 -1.2626 3.2487", "O -4.0298 -1.4849 1.0829"], "static_permittivity_in_r2SCAN_xx_yy_zz": [9.3, 9.3, 11.3], "supercells": {"small": {"atoms": 80, "nearest_image_Å": 9.5}, "main": {"atoms": 190, "nearest_image_Å": 12.7, "matrix": [[-2, -3, -1], [0, 2, -1], [3, 0, -1]], "k_point": [0.23, -0.23, -0.25]}, "large": {"atoms": 380, "nearest_image_Å": 16.1}}}, "notes_on_the_results": {"notes_with_values_in_HSE06_unless_they_name_another_method": ["La_Al–Y_Al(-2) has more electrons than such parts usually hold, near the conduction band, so some may be the host's own."]}, "run_times": ["search of many r²SCAN relaxations, four at a time, in the small cell, 9 runs (80 atoms): 572 to 1,230 s each on 16 vCPUs (AMD EPYC).", "r²SCAN relaxation, in the main cell, 52 runs: 32 to 222 s each on 8 vCPUs (AMD EPYC).", "HSE06 band edges, in the primitive cell (10 atoms): 9 s on 32 vCPUs (AMD EPYC).", "r²SCAN band edges, in the primitive cell, 2 runs (10 atoms): 8 to 29 s each on 32 vCPUs (AMD EPYC).", "HSE06 relaxation, in the main cell, 33 runs: 5 to 16 s each on one H100.", "r²SCAN relaxation, in the large cell: 32 s on 32 vCPUs (AMD EPYC).", "r²SCAN relaxation, in the large cell, 5 runs: 6 to 8 s each on one H100.", "PBE0 relaxation, in the main cell, 6 runs: 5 to 10 s each on one H100.", "PBE0 band edges, in the primitive cell (10 atoms): 10 s on 32 vCPUs (AMD EPYC)."]}